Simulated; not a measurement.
{"formula": "Rb2Pu3ZrO12", "space_group": "R-3", "property": "relaxed structure and formation energy", "method": {"name": "r²SCAN+U (U = 1 eV on Pu)", "program": "dft", "known_error": "On 18 oxides and halides of Np and Pu in our tests, each left out of the fit of its elements' energies, it missed measured formation enthalpies by 0.04 eV per atom on average, but, partly against estimated enthalpies, it put some halides 0.05 to 0.27 too low."}, "notes": ["The values with spin–orbit coupling rest on a further run, with no atom moved and the spins started along c. All the others leave it out.", "The hull is built from a list of measured and predicted phases of these elements, in the same method. Most of those were relaxed by a learned potential and then loosely by DFT, which in a few left the potential's cell as it was.", "The energies of the metals with a U, and of O₂, F₂ and Cl₂, each have a shift that is fitted to measured formation enthalpies.", "The density takes Pu's mass number as 244.", "A label such as O1 counts that element's sites, in the structure's order.", "The formation energy is relative to bcc Rb, Pu's fitted energy, ω-Zr (not its usual form) and O₂'s fitted energy.", "Our list of phases has no other structure of this formula, so none was compared.", "The moments on plutonium are the spins alone, without the orbital moment, which opposes the spin and is usually as large or larger. The real moments on plutonium, and their order, may be quite different, or they may vanish.", "Plutonium has no stable isotope, so this crystal is radioactive.", "The formation energy isn't corrected for spin–orbit coupling.", "In our tests on NpO₂ and PuO₂, the gap in r²SCAN+U was 0.9 to 1.4 eV too narrow (against the measured gaps in McCleskey et al., J. Appl. Phys. 113, 013515, 2013).", "With spin–orbit coupling a gap in r²SCAN+U is usually too narrow, so it needn't be nearer the real one than the gap without.", "r²SCAN+U can choose the wrong magnetic order, or give one to a crystal that really has none."], "caution": "Some of these results are doubtful; see the notes after them.", "structure": {"cell": {"a": 7.847, "c": 18.493}, "sites": [["Rb", "6c", 0, 0, 0.3515], ["Pu", "9d", 0.5, 0, 0.5], ["Zr", "3a", 0, 0, 0], ["O", "18f", 0.0799, 0.5208, 0.6036], ["O", "18f", 0.0806, 0.5686, 0.8625]], "relaxed_in": "r²SCAN+U (U = 1 eV on Pu)", "before_relaxation": {"source": "a calculated one from the Alexandria database", "space_group": "R-3m", "cell": {"a": 7.879, "c": 18.573}, "sites": [["Rb", "6c", 0, 0, 0.3654], ["Pu", "9d", 0.5, 0, 0.5], ["Zr", "3a", 0, 0, 0], ["O", "18h", 0.126, 0.874, 0.1899], ["O", "18h", 0.1292, 0.8708, 0.9374]]}}, "values": {"formation_energy_eV_per_atom": -2.698, "energy_above_hull_meV_per_atom": 117, "band_gap_eV": 1.36, "gap_is_direct": false, "least_direct_gap_eV": 1.41, "density_g_per_cm3": 5.99, "volume_Å3_per_atom": 18.26, "magnetic_order": "ferromagnetic", "kind_of_order_is_decided_in_this_method": true, "net_moment_μB_per_formula_unit": 6.0, "band_gap_with_spin_orbit_eV": 1.24, "dimensions_of_bonding": 3, "is_polar": false, "nearest_neighbours_Å": {"Pu–O": 1.91, "Zr–O": 2.08, "Rb–O": 3.19}, "neighbours": {"Rb": "9 O (3 at 3.19, 3 at 3.36 and 3 at 3.58 Å) [3 more O at 3.90 Å]", "Pu": "6 O (2 at 1.91, 2 at 2.00 and 2 at 2.32 Å) [PuO₆ octahedron, uneven bonds, angles 85 to 95°]", "Zr": "6 O at 2.08 Å [ZrO₆ octahedron]", "O1": "1 Pu at 2.00 Å, 1 Zr at 2.08 Å and 1 Rb at 3.19 Å", "O2": "2 Pu at 1.91 and 2.32 Å (135° apart) and 2 Rb at 3.36 and 3.58 Å"}, "shortest_distances_of_other_pairs_Å": {"Pu–Zr": 3.82, "Pu–Pu": 3.92}, "lowest_mixture_of_other_formulas": [{"formula": "Rb2Pu2O7", "space_group": "P-1", "share_of_atoms": 0.611, "formation_energy_eV_per_atom": -2.572, "structure_is_by_analogy": true}, {"formula": "PuO2", "space_group": "Fm-3m", "share_of_atoms": 0.167, "formation_energy_eV_per_atom": -3.613, "structure_is_from": "the Materials Project"}, {"formula": "ZrO2", "space_group": "P2_1/c", "share_of_atoms": 0.167, "formation_energy_eV_per_atom": -3.841, "structure_is_from": "the Materials Project"}, {"formula": "O2", "share_of_atoms": 0.056}], "energy_above_that_mixture_meV_per_atom": 117}, "notes_on_the_results": {"notes": ["DFT reaches this structure both by itself and after a learned potential has taken the relaxation's first steps. No distortion of lower symmetry was looked for, except any that an order of spins or orbitals brings, so the crystal may be unstable against one.", "The crystal's relaxation began in space group R-3m with 18 atoms in the primitive cell, and didn't keep that symmetry.", "Through its 6 O, Pu shares corners with 4 Pu (Pu–O–Pu 135°) and 2 Zr. Through its 6 O, Zr shares corners with 6 Pu. That count leaves out Rb.", "Occupations of the f shells' natural orbitals, out of 1 for each spin, with U = 1 eV on Pu: Pu, majority 0.99, 0.98, 0.57, 0.47, 0.26, 0.18, 0.16 and minority 0.39, 0.31, 0.18, 0.15, 0.13, 0.08, 0.00. These 5f orbitals are found without spin–orbit coupling, which would mix them, so the real states are combinations of them.", "The electrons with a U may settle in several states, and this is the lowest that a search found in this cell. The orbitals with a U have less symmetry than the starting structure, and the atoms were free to follow. An order of f orbitals can distort a crystal far more here than it really does.", "The band gap is indirect, from a point near k = (0.5, −0.13, 0.25) to the zone-boundary point k = (0, 0, 1.5). Both edges of the gap belong to the majority spin. The least direct gap within one spin lies at a point near k = (0.12, 0.19, 0.01). Here k is in the reciprocal axes of the conventional cell."]}, "run_times": {"relaxation_and_ground_state": ["The learned potential PET-OMat, first guess at the structure, which DFT may not use (18 atoms): 14 s on 4 vCPUs (AMD EPYC).", "r²SCAN+U single point, 13 runs (18 atoms): from 21 s (16 k-points, spin-polarised, light settings) to 92 s (3×3×3 k-mesh, spin-polarised) on 4 vCPUs (Intel Xeon), summing to 11 min.", "r²SCAN+U single point, 13 runs (spin-polarised): from 11 s (18 atoms, 4×4×4 k-mesh, light settings) to 3.5 min (72 atoms, 16 k-points, light settings) on 16 vCPUs (Intel Xeon), summing to 15 min.", "r²SCAN+U single point (72 atoms, 64 k-points, spin-polarised): 10 min on 32 vCPUs (Intel Xeon).", "r²SCAN+U search for the lowest filling of the orbitals, 5 runs (18 atoms, 2×2×2 k-mesh, spin-polarised, light settings): 39 s to 7.1 min each on 4 vCPUs (Intel Xeon), summing to 19 min.", "r²SCAN+U relaxation, 4 runs (18 atoms, spin-polarised): from 54 s (3×3×3 k-mesh, 8 steps) to 4.8 min (4×4×4 k-mesh, 14 steps) on 16 vCPUs (Intel Xeon), summing to 9.2 min.", "r²SCAN+U single point with band energies, 3 runs (18 atoms, spin-polarised): from 23 s (3×3×3 k-mesh, bands at 16 k-points) to 76 s (256 k-points, bands at 48 k-points) on 16 vCPUs (Intel Xeon), summing to 2.8 min.", "r²SCAN+U+SOC single point with band energies, 2 runs (18 atoms, 3×3×3 k-mesh): 2.0 min (bands at 16 k-points) and 12 min (with a search for the band edges over many further k-points) on 16 vCPUs (Intel Xeon).", "Together these used 18 vCPU-hours."]}}